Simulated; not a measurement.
{"formula": "Cu2CdSnSe2S2", "space_group": "C2", "property": "lattice thermal conductivity", "of": {"temperature_K": 600}, "method": {"name": "the phonons' Boltzmann equation with three-phonon, four-phonon and isotope scattering, and wave-like tunnelling between branches, on forces from r²SCAN", "program": "The DFT code, phono3py 4.13 and FourPhonon 1.3, with our own scripts for the force constants", "known_error": "In our tests near 300 K, some in PBEsol, crystals that were too anharmonic for this method or had imaginary modes came out at 0.3 to 4 times the measured value."}, "notes": ["Se and S are ordered here on sites with like surroundings, over which a real sample may mix them at random. The conductivity is the ordered model's. Scattering by disorder is left out, so the disordered alloy's may be several times lower, above all where it mixes unlike masses.", "Wavevectors q are in the reciprocal axes of the conventional cell.", "The values leave out spin–orbit coupling.", "The remaining notes are on the crystal's structure and ground state.", "r²SCAN puts Cu's and Ag's filled d levels too high, so such a compound's gap is typically 0.6 to 1.1 eV too narrow, and can close."], "caution": "Some of these results are doubtful; see the notes after them.", "structure": {"cell": {"a": 12.514, "b": 5.706, "c": 5.722, "beta": 116.73}, "sites": [["Cu", "4c", 0.2497, 0, 0.7203], ["Cd", "2a", 0, 0.992, 0], ["Sn", "2b", 0, 0.5105, 0.5], ["Se", "4c", 0.143, 0.2598, 0.8858], ["S", "4c", 0.1374, 0.7453, 0.3945]], "relaxed_in": "r²SCAN", "starting_structure": "a calculated one from the Open Quantum Materials Database"}, "values": {"conductivity_W_per_m_K": null}, "ground_state": {"method": "r²SCAN", "program": "dft", "energy_above_hull_meV_per_atom": 16, "magnetic_order": "none"}, "notes_on_the_results": {"notes": ["The conductivity isn't settled, since in displacements as large as thermal motion's at 600 K the cubic forces are 32.3% of the harmonic ones, and we trust force constants of the lattice at rest only up to 30%. The fitted force constants give no imaginary phonon.", "Its phonons' widths are on average 9.5% of their frequencies, where we trust this perturbation theory only up to 8%. Without four-phonon scattering, whose calculated rates are unsure once they are so high, the mean width would be 5.1%. The solution itself came to 1.89 W/(m K), as a mean over directions. That and the figures below may be far off, and count as no values. In our tests, crystals that were too anharmonic mostly came out at 0.4 to 0.9 times their measured conductivities, but CuI at 4 times. The force constants were fitted to the forces in 178 randomly displaced supercells, without the long-range forces of Born charges, for which the crystal's gap in r²SCAN is too narrow.", "By direction, the solution came to 1.83 W/(m K) along a, 1.88 along b and 2.03 along c, and its principal values are 1.76, 1.88 and 2.03. The lowest lies 5° from the normal to b and c.", "The heat capacity is 1.79 MJ/(m³ K). In displacements as large as classical thermal motion's, the cubic forces are 32% of the harmonic ones. The strongest bonds set that figure, which says little of a loosely held atom. Over all the modes, most of which carry little heat, the phonons' widths are on average 9.5% of their frequencies, and would be 5.1% without four-phonon scattering. Four-phonon collisions make 28% of the scattering of those that carry the heat.", "Half of the heat is carried by phonons below 27 cm⁻¹, and nine tenths below 56, in a spectrum that reaches 332 and whose widest gap runs from 276 to 309. Half is carried by free paths of over 64 nm, in modes that hold 0.34% of the heat capacity. Half is carried by phonons that are faster than 2.1 km/s, and half by those that live longer than 25 ps. These medians follow whichever modes still carry the heat, so more scattering can raise them.", "By frequency, 26% of the heat is carried below 20 cm⁻¹, and from there, in steps of 10 cm⁻¹, the shares are 31, 22, 9, 3, 2 and 3%, with 4% above 80. By branch, counted from the lowest at each wavevector, the first 6 carry 37, 31, 22, 1, 1 and 2%, and the other 18 together 6%.", "These are the 8 modes with the largest shares of the heat on this mesh of 1,210 wavevectors, each with its number of equivalent wavevectors, its frequency, speed and lifetime, and their joint share: branch 3 at q = (1/5, 0, 0), ×2, 24 cm⁻¹, 3.9 km/s, 64 ps, 3.9%; branch 3 at q = (0, 1/11, 0), ×2, 21 cm⁻¹, 3.9 km/s, 58 ps, 3.4%; branch 3 at q = (1/5, 0, −1/11), ×2, 27 cm⁻¹, 4.2 km/s, 42 ps, 2.9%; branch 1 at q = (0, 0, 1/11), ×2, 11 cm⁻¹, 2.3 km/s, 130 ps, 2.7%; branch 3 at q = (0, 0, 1/11), ×2, 25 cm⁻¹, 4.2 km/s, 38 ps, 2.6%; branch 2 at q = (1/5, 1/11, −1/11), ×4, 17 cm⁻¹, 2.3 km/s, 75 ps, 2.6%; branch 1 at q = (1/5, 0, −1/11), ×2, 11 cm⁻¹, 2.1 km/s, 120 ps, 2.1%; branch 3 at q = (1/5, 1/11, −1/11), ×4, 36 cm⁻¹, 4.2 km/s, 17 ps, 2.0%. The modes nearest Γ also stand for the longer waves that the mesh misses, so their shares, and those of the lowest frequencies, depend on the mesh. The four-phonon rates are sampled at random, so the lifetime and share of a mode that is scattered mostly that way can be far off.", "It would be 39% higher without four-phonon scattering, the same with one isotope of each element, and the same by relaxation times, which treat every collision as resisting the flow. Tunnelling between modes gives 8% of it, or 0.15 W/(m K), which is left out of the shares of the heat above. Our own correction for the longest sound waves, which phono3py's mesh samples poorly, gives 17% of the conductivity. In grains of 100 nm, whose walls scatter every phonon, it is 1.16 W/(m K), or 61% as much. That includes 0.15 W/(m K) of tunnelling, which was calculated again with the walls' scattering added to the modes' widths. Of the heat in those grains, tunnelling aside, half is carried below 34 cm⁻¹ and nine tenths below 72, and the lowest three branches carry 83%. With tunnelling, the conductivity within such a grain is 1.06 W/(m K) along a, 1.23 along b and 1.24 along c. Tunnelling isn't calculated again for the mean values without four-phonon scattering and with one isotope of each element, but is held at 0.15 W/(m K).", "By the fitted force constants, the lowest optical mode at Γ is 54 cm⁻¹, with 37% of its kinetic energy on Cu, 32% on Cd and 21% on Se; and the lowest mode of the waves that double the cell, at q = (1/2, 1/2, 1/2), is 42 cm⁻¹, with 45% of its kinetic energy on Cd, 25% on Sn and 22% on Se. A mode can be low because its atoms are heavy, so these shares needn't show which atom is held most loosely.", "At 600 K its phonons are strongly damped. Heat then also shifts their frequencies, which is left out, and can change the value by a third or more.", "A separate calculation of its harmonic spectrum, by frozen waves, found no imaginary mode at its own wavevectors."]}, "run_times": {"this_property": ["Drawing of randomly displaced supercells: 1 s on 4 vCPUs (AMD EPYC).", "r²SCAN single point, 182 runs: from 13 s (24 atoms, 32 k-points) to 71 s (40 atoms, 60 k-points) on 16 vCPUs, summing to 76 min.", "phono3py and FourPhonon, phonon Boltzmann transport with three-phonon scattering and randomly sampled four-phonon processes, after a fit of force constants to given forces (8 atoms, 1,210 three-phonon q-points): 4.9 min on 16 vCPUs (Intel Xeon).", "Together these used 22 vCPU-hours."]}}